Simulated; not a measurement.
{"formula": "TlPu3O9", "space_group": "P-1", "property": "electric field gradients and quadrupole couplings", "method": {"name": "r²SCAN+U (U = 1 eV on Pu)", "program": "dft", "known_error": "In our tests on 74 crystals, none a known magnet or with a U, 83 quadrupole couplings lay typically 10% from the measured ones, but small ones can be far off, and in four salts with nearly degenerate d orbitals Fe's Mössbauer splittings were mostly 1.6 to 3 times too large."}, "notes": ["The gradients are for atoms at rest. Vzz is the tensor's principal value of largest size. A coupling is the size of eQVzz/h, for the isotope's tabulated quadrupole moment Q (Stone, IAEA, INDC(NDS)-0833, 2021). A site's number counts its element's sites in the structure's order.", "Spin–orbit coupling is left out, which can move the gradients at and beside Tl and Pu. In our tests it moved some heavy elements' by next to nothing, and Bi's in Bi₂Se₃ by over half.", "We haven't compared a gradient at Tl with measurement, so the known error doesn't cover it.", "The gradients are those of the magnetic state, whose order, uneven filling of the orbitals or slight distortion can give a site a gradient or an asymmetry that the structure's symmetry forbids. Where it makes a site's atoms differ, the largest is given. An NQR line leaves out the hyperfine field of that order, which would split it.", "The remaining notes are on the crystal's structure and ground state.", "With spin–orbit coupling a gap in r²SCAN+U is usually too narrow, so it needn't be nearer the real one than the gap without.", "r²SCAN+U can choose the wrong magnetic order, or give one to a crystal that really has none.", "With a U, an order of the f orbitals can distort a crystal far more than it really does."], "caution": "Some of these results are doubtful; see the notes after them.", "structure": {"cell": {"a": 7.954, "b": 7.968, "c": 8.075, "alpha": 86.31, "beta": 88.03, "gamma": 60.6}, "sites": [["Tl", "2i", 0.4469, 0.6019, 0.2634], ["Pu", "1a", 0, 0, 0], ["Pu", "1b", 0, 0, 0.5], ["Pu", "1c", 0, 0.5, 0], ["Pu", "1d", 0.5, 0, 0], ["Pu", "1f", 0.5, 0, 0.5], ["Pu", "1g", 0, 0.5, 0.5], ["O", "2i", 0.0427, 0.0411, 0.7786], ["O", "2i", 0.0702, 0.5077, 0.2735], ["O", "2i", 0.0816, 0.694, 0.5393], ["O", "2i", 0.085, 0.6755, 0.9482], ["O", "2i", 0.2663, 0.9117, 0.4602], ["O", "2i", 0.2846, 0.9017, 0.0577], ["O", "2i", 0.311, 0.25, 0.9344], ["O", "2i", 0.3236, 0.2523, 0.5535], ["O", "2i", 0.476, 0.0784, 0.2517]], "relaxed_in": "r²SCAN+U (U = 1 eV on Pu)", "starting_structure": "a calculated one from the Alexandria database"}, "values": {"sites": {"Tl": {"Vzz_1e21_V_per_m2": -15.1, "asymmetry": 0.26}, "Pu1": {"Vzz_1e21_V_per_m2": null}, "Pu2": {"Vzz_1e21_V_per_m2": null}, "Pu3": {"Vzz_1e21_V_per_m2": null}, "Pu4": {"Vzz_1e21_V_per_m2": null}, "Pu5": {"Vzz_1e21_V_per_m2": null}, "Pu6": {"Vzz_1e21_V_per_m2": null}, "O1": {"Vzz_1e21_V_per_m2": 5.56, "asymmetry": 0.63, "Vzz_axis": "towards a neighbouring Pu", "isotope": "17O", "quadrupole_coupling_size_MHz": 3.44, "highest_NQR_line_MHz": 0.967}, "O2": {"Vzz_1e21_V_per_m2": 5.7, "asymmetry": 0.77, "Vzz_axis": "towards a neighbouring Pu", "isotope": "17O", "quadrupole_coupling_size_MHz": 3.53, "highest_NQR_line_MHz": 0.969}, "O3": {"Vzz_1e21_V_per_m2": 4.62, "asymmetry": 0.96, "Vzz_axis": "towards a neighbouring Pu", "isotope": "17O", "quadrupole_coupling_size_MHz": 2.86, "highest_NQR_line_MHz": 0.761}, "O4": {"Vzz_1e21_V_per_m2": 4.62, "asymmetry": 0.35, "Vzz_axis": "towards a neighbouring Pu", "isotope": "17O", "quadrupole_coupling_size_MHz": 2.86, "highest_NQR_line_MHz": 0.838}, "O5": {"Vzz_1e21_V_per_m2": 4.41, "asymmetry": 0.52, "Vzz_axis": "towards a neighbouring Pu", "isotope": "17O", "quadrupole_coupling_size_MHz": 2.73, "highest_NQR_line_MHz": 0.782}, "O6": {"Vzz_1e21_V_per_m2": -4.25, "asymmetry": 0.84, "Vzz_axis": "at 85° to its shortest bond (to Pu)", "isotope": "17O", "quadrupole_coupling_size_MHz": 2.63, "highest_NQR_line_MHz": 0.715}, "O7": {"Vzz_1e21_V_per_m2": 5.17, "asymmetry": 0.35, "Vzz_axis": "towards a neighbouring Pu", "isotope": "17O", "quadrupole_coupling_size_MHz": 3.2, "highest_NQR_line_MHz": 0.939}, "O8": {"Vzz_1e21_V_per_m2": 5.36, "asymmetry": 0.79, "Vzz_axis": "towards a neighbouring Pu", "isotope": "17O", "quadrupole_coupling_size_MHz": 3.32, "highest_NQR_line_MHz": 0.909}, "O9": {"Vzz_1e21_V_per_m2": 4.91, "asymmetry": 0.71, "Vzz_axis": "towards a neighbouring Pu", "isotope": "17O", "quadrupole_coupling_size_MHz": 3.04, "highest_NQR_line_MHz": 0.845}}}, "ground_state": {"method": "r²SCAN+U", "program": "dft", "energy_above_hull_meV_per_atom": 196, "magnetic_order": "ferromagnetic"}, "notes_on_the_results": {"notes": ["In 10²¹ V/m², Vzz comes out as −61.0 (asymmetry 0.90) at Pu1, −54.9 (asymmetry 0.62) at Pu2, +58.4 (asymmetry 0.69) at Pu3, +69.7 (asymmetry 0.19) at Pu4, +59.7 (asymmetry 0.71) at Pu5 and −35.5 (asymmetry 0.39) at Pu6. That isn't given as a value, since the f shell may be partly filled, and this calculation can't be relied on for which of its orbitals are filled.", "By Löwdin's projections, O1's p orbital along the axis of Vzz holds 1.42 electrons, and the two across it 1.57 each on average; O2's p orbital along the axis of Vzz holds 1.44 electrons, and the two across it 1.60 each on average; O8's p orbital along the axis of Vzz holds 1.43 electrons, and the two across it 1.58 each on average. These counts move charge from anions to cations, so they compare only between sites with like neighbours, and to about 0.03 electron. In our tests an imbalance of under 0.2 electron followed the gradient poorly.", "Where the asymmetry is near 1, Vzz's sign and axis say little.", "The remaining notes are on the crystal's structure and ground state.", "The crystal's relaxation began in space group P6/mmm with 13 atoms in the primitive cell, and didn't keep that symmetry.", "The ground state's moments on plutonium are the spins alone, without the orbital moments that spin–orbit coupling brings. The real moments on plutonium, and their order, may be quite different, or they may vanish.", "The electrons with a U may settle in several states, and this is the lowest that a search found in this cell."]}, "run_times": {"this_property": ["r²SCAN+U single point with electric field gradients (26 atoms, 120 k-points, spin-polarised): 7.8 min on 16 vCPUs (Intel Xeon).", "r²SCAN+U single point (26 atoms, 120 k-points, spin-polarised): 2.8 min on 16 vCPUs (AMD EPYC).", "Together these used 2.8 vCPU-hours."]}}